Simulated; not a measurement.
{"formula": "Rb6Si10O23", "space_group": "Amm2", "property": "second-order optical susceptibility", "method": {"name": "r²SCAN perturbation theory to third order, for the electrons at low frequency with the ions held", "program": "The DFT code, with our own scripts for the figures over directions", "known_error": "In our tests on 17 crystals with gaps over 1.5 eV in r²SCAN, a main entry was typically 15% from the one measured with infrared light and at worst 3 times it, in NaNO₂, and small entries were far rougher."}, "notes": ["The response has local fields but no excitons, and keeps r²SCAN's own gap, which is about 5.1 eV on its k-mesh, though a mesh can miss the band edges.", "d is half of χ⁽²⁾, in Voigt's notation with x, y and z along a, b and c. Symmetry, and Kleinman's at low frequency, gives the entries that aren't listed, and all change sign in the inverted crystal.", "A powder's d is Kurtz and Perry's root mean square over orientations, which ignores phase matching. The largest d is a size, without its sign.", "Miller's ratio is the powder's d over the cube of the mean linear susceptibility.", "A direction in square brackets is a lattice vector's.", "The remaining notes are on the crystal's structure and ground state.", "The gap in r²SCAN is typically 20 to 30% too narrow, by our tests."], "structure": {"cell": {"a": 8.06, "b": 16.308, "c": 9.344}, "sites": [["Rb", "2a", 0, 0, 0], ["Rb", "2b", 0.5, 0, 0.0076], ["Rb", "4d", 0, 0.1215, 0.6356], ["Rb", "4e", 0.5, 0.1189, 0.6487], ["Si", "4c", 0.1997, 0, 0.3559], ["Si", "8f", 0.1906, 0.1955, 0.9734], ["Si", "8f", 0.3119, 0.1731, 0.2745], ["O", "2a", 0, 0, 0.3256], ["O", "4c", 0.2481, 0, 0.5184], ["O", "4d", 0, 0.1872, 0.0346], ["O", "4e", 0.5, 0.1854, 0.3337], ["O", "8f", 0.1906, 0.2147, 0.3906], ["O", "8f", 0.2493, 0.1208, 0.881], ["O", "8f", 0.2705, 0.077, 0.2582], ["O", "8f", 0.2999, 0.2159, 0.1191]], "relaxed_in": "r²SCAN", "starting_structure": "a measured one from the Crystallography Open Database"}, "values": {"powder_d_pm_per_V": 0.43, "largest_d_with_pump_and_harmonic_polarised_alike_pm_per_V": 0.64, "light_polarised_for_that_d": "along [011]", "d_pm_per_V": {"d32": -0.62, "d33": 0.47, "d31": 0.26}, "refractive_indices_for_light_polarised": {"along a": 1.537, "along b": 1.543, "along c": 1.541}, "miller_ratio_pm_per_V": 0.167}, "ground_state": {"method": "r²SCAN", "program": "dft", "energy_above_hull_meV_per_atom": 0, "magnetic_order": "none"}, "run_times": {"this_property": ["r²SCAN DFPT Raman tensors and χ⁽²⁾ with their ground state (39 atoms, 2×2×2 k-mesh, 3×3×3 k-mesh for the density and further k-points of its own for the field's response): 3.0 min on 16 vCPUs (AMD EPYC)."]}}